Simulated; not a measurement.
{"formula": "GeAs2Te4", "space_group": "Pnma", "property": "lattice thermal conductivity", "of": {"temperature_K": 600}, "method": {"name": "the phonons' Boltzmann equation with three-phonon, four-phonon and isotope scattering, and wave-like tunnelling between branches, on forces from r²SCAN+rVV10", "program": "The DFT code, phono3py 4.13 and FourPhonon 1.3, with our own scripts for the force constants", "known_error": "In our tests near 300 K, some in PBEsol, crystals that were too anharmonic for this method or had imaginary modes came out at 0.3 to 4 times the measured value."}, "notes": ["The crystal is taken as perfectly ordered, and any mixing of its elements on one kind of site, as in a solid solution, would usually lower the conductivity, and greatly if their masses differ widely.", "An element's sites are numbered in the order in which the structure lists them.", "Wavevectors q are in the reciprocal axes of the conventional cell.", "The values leave out spin–orbit coupling.", "The remaining notes are on the crystal's structure and ground state.", "Without spin–orbit coupling, a narrow gap in r²SCAN+rVV10 of a compound of Sb, Te, Hg or Tl can be too wide as well as too narrow."], "caution": "Some of these results are doubtful; see the notes after them.", "values": {"conductivity_W_per_m_K": null}, "structure": {"cell": {"a": 14.065, "b": 4.063, "c": 14.317}, "sites": [["Ge", "4c", 0.0985, 0.25, 0.0616], ["As", "4c", 0.3024, 0.25, 0.3261], ["As", "4c", 0.4027, 0.25, 0.9403], ["Te", "4c", 0.0323, 0.25, 0.8829], ["Te", "4c", 0.2404, 0.25, 0.4999], ["Te", "4c", 0.3071, 0.25, 0.7566], ["Te", "4c", 0.4742, 0.25, 0.1225]], "relaxed_in": "r²SCAN+rVV10", "starting_structure": "a calculated one from the Alexandria database"}, "ground_state": {"method": "r²SCAN+rVV10", "program": "dft", "energy_above_hull_meV_per_atom": 29, "magnetic_order": "none"}, "notes_on_the_results": {"notes": ["Those differ slightly, which adds to the error of any difference between the runs, and can by itself fail a check.", "The conductivity isn't settled, since in displacements as large as thermal motion's at 600 K the cubic forces are 30.5% of the harmonic ones, and we trust force constants of the lattice at rest only up to 30%. The fitted force constants give no imaginary phonon.", "Its phonons' widths are on average 9.1% of their frequencies, where we trust this perturbation theory only up to 8%. Without four-phonon scattering, whose calculated rates are unsure once they are so high, the mean width would be 6.0%. Much of the heat would pass by tunnelling between modes, which this method overestimates in a crystal of weakly bound layers, chains or molecules. The solution itself came to 0.59 W/(m K), as a mean over directions. That and the figures below may be far off, and count as no values. In our tests, crystals that were too anharmonic mostly came out at 0.4 to 0.9 times their measured conductivities, but CuI at 4 times. The force constants were fitted to the forces in 50 randomly displaced supercells, with Born charges found by perturbation theory with r²SCAN.", "By direction, the solution came to 0.57 W/(m K) along a, 0.96 along b and 0.22 along c. The lowest isn't settled, since much of it is tunnelling between modes, which this method overestimates across weakly bound layers or chains. The middle principal value, 0.57, may be too high, since 57% of it is tunnelling between modes, which this method overestimates across weakly bound chains or molecules.", "The heat capacity is 1.41 MJ/(m³ K). In displacements as large as classical thermal motion's, the cubic forces are 31% of the harmonic ones. The strongest bonds set that figure, which says little of a loosely held atom. Over all the modes, most of which carry little heat, the phonons' widths are on average 9.1% of their frequencies, and would be 6.0% without four-phonon scattering. Four-phonon collisions make 17% of the scattering of those that carry the heat.", "Half of the heat is carried by phonons below 29 cm⁻¹, and nine tenths below 96, in a spectrum that reaches 202. Half is carried by free paths of over 4.7 nm, in modes that hold 1.6% of the heat capacity. Half is carried by phonons that are faster than 1.4 km/s, and half by those that live longer than 3.1 ps. These medians follow whichever modes still carry the heat, so more scattering can raise them.", "By frequency, in steps of 20 cm⁻¹ from zero, the shares of the heat are 28, 38, 14, 6, 3, 2 and 3%, with 5% above 140. By branch, counted from the lowest at each wavevector, the first 6 carry 20, 11, 11, 9, 7 and 4%, and the other 78 together 38%.", "These are the 8 modes with the largest shares of the heat on this mesh of 117 wavevectors, each with its number of equivalent wavevectors, its frequency, speed and lifetime, and their joint share: branch 3 at q = (0, 1/13, 0), ×2, 21 cm⁻¹, 3.2 km/s, 7.9 ps, 3.2%; branch 4 at q = (0, 1/13, 1/3), ×4, 21 cm⁻¹, 2.8 km/s, 6.1 ps, 2.9%; branch 1 at q = (1/3, 0, 0), ×2, 13 cm⁻¹, 1.5 km/s, 22 ps, 2.9%; branch 5 at q = (0, 1/13, 1/3), ×4, 22 cm⁻¹, 2.1 km/s, 6.8 ps, 2.6%; branch 1 at q = (0, 1/13, 0), ×2, 3 cm⁻¹, 1.4 km/s, 31 ps, 2.5%; branch 1 at q = (1/3, 1/13, 0), ×4, 13 cm⁻¹, 1.5 km/s, 10 ps, 2.1%; branch 1 at q = (0, 1/13, 1/3), ×4, 16 cm⁻¹, 1.6 km/s, 8.8 ps, 1.9%; branch 2 at q = (1/3, 0, 1/3), ×4, 18 cm⁻¹, 2.0 km/s, 4.8 ps, 1.8%. The modes nearest Γ also stand for the longer waves that the mesh misses, so their shares, and those of the lowest frequencies, depend on the mesh. The four-phonon rates are sampled at random, so the lifetime and share of a mode that is scattered mostly that way can be far off.", "It would be 14% higher without four-phonon scattering, the same with one isotope of each element, and 1% lower by relaxation times, which treat every collision as resisting the flow. Tunnelling between modes gives 45% of it, or 0.27 W/(m K), which is left out of the shares of the heat above. Our own correction for the longest sound waves, which phono3py's mesh samples poorly, gives 7% of the conductivity. In grains of 100 nm, whose walls scatter every phonon, it is 0.56 W/(m K), or 95% as much. That includes 0.27 W/(m K) of tunnelling, which was calculated again with the walls' scattering added to the modes' widths. Of the heat in those grains, tunnelling aside, half is carried below 31 cm⁻¹ and nine tenths below 109, and the lowest three branches carry 40%. Tunnelling isn't calculated again for the mean values without four-phonon scattering and with one isotope of each element, but is held at 0.27 W/(m K).", "By the fitted force constants, the lowest optical mode at Γ is 6 cm⁻¹, moving the atoms mostly along b, with 70% of its kinetic energy on Te (20% on Te1 and 19% on Te3), 18% on As and 11% on Ge; and the lowest mode of the waves that double the cell, at q = (0, 0, 1/2), is 5 cm⁻¹, moving the atoms mostly along b, with 68% of its kinetic energy on Te (18% on Te1 and 18% on Te3), 21% on As (11% on As1 and 10% on As2) and 11% on Ge. Under 40 cm⁻¹ the fit can be off by tens of cm⁻¹, and can hide a weak instability. A mode can be low because its atoms are heavy, so these shares needn't show which atom is held most loosely.", "At 600 K its phonons are strongly damped. Heat then also shifts their frequencies, which is left out, and can change the value by a third or more.", "In its harmonic spectrum, by frozen waves, a mode at Γ or on the zone's boundary is too soft, beside the calculation's noise, to be sure of its frequency or that it's real.", "The remaining notes are on the crystal's structure and ground state.", "Another structure of this formula, one from the Materials Project in space group R-3m, whose strongest bonds, judged by their lengths, form layers, lies 6 meV per atom below the crystal."]}, "run_times": {"this_property": ["Drawing of randomly displaced supercells: 1 s on 4 vCPUs (AMD EPYC).", "r²SCAN+rVV10 single point, 54 runs: from 25 s (140 atoms, 1 k-point) to 4.8 min (140 atoms, 2×2×2 k-mesh) on 16 vCPUs, summing to 2.0 h.", "r²SCAN DFPT permittivity and Born charges with their ground state (28 atoms, 48 k-points, 400-point k-mesh for the field's response in a reduced basis): 60 min on 32 vCPUs (Intel Xeon).", "r²SCAN DFPT permittivity and Born charges with their ground state (28 atoms, 180 k-points, further k-points of its own for the field's response): 43 min on 16 vCPUs (Intel Xeon).", "phono3py and FourPhonon, phonon Boltzmann transport with three-phonon scattering and randomly sampled four-phonon processes, after a fit of force constants to given forces (28 atoms, 117 three-phonon q-points): 3.5 min on 16 vCPUs (AMD EPYC).", "Together these used 77 vCPU-hours."]}}